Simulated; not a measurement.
{"material": "amorphous Si₅₁Mg₄₉ oxide", "family": "silicate glasses and oxynitrides", "design": {"base": "Si", "second": "Mg", "second_percent": 49, "third": null, "third_percent": 0, "fourth": null, "fourth_percent": 0, "nitrogen": 0}, "nominal_atomic_percent": {"Mg": 19.52, "O": 60.16, "Si": 20.32}, "method": "One cell of this glass, which learned potentials quenched from the melt and DFT then relaxed. One cell's values scatter about the glass's. Springs kept the hot anions from pairing. So fast a quench leaves more disorder than a real glass has, and the composition may really crystallise or unmix. VASP then calculated the cells in r²SCAN+rVV10 at one k-point, without spin. A learned potential proposes how the ions follow a strain or a field, and directions in which it slides are pinned. That can leave one cell's modulus a fifth too high. The moduli are Voigt's averages, an upper bound. Neighbours are counted within 1.32 times the cation's usual distance to its three nearest anions, and their means are over the cations. The mean bond length averages each kind of bond's median. The formation energy is from the elements' crystals and molecules, with no correction. The electrons' responses are plain r²SCAN's. The spectrum is of independent electrons on a finer mesh, with the empty bands raised by HSE06's shift. Tauc's line is fitted where α is 30,000 to 200,000 per cm, and no gap is given where it ends well below the cells' lowest transitions. The index is at 633 nm, from ε∞ in a finite field, with that spectrum's dispersion.", "check_against_measurements": {"summary": "Against measurements on dense films and bulk glasses of oxides and oxynitrides, this method's mean error, and its root-mean-square error in a change, were: density 1% low and 5% (45 cases); Young's modulus 18% low and 21% (29 cases); index 1% high and 3% (34 cases); dielectric constant κ 3% low and 37% (76 cases); Tauc gap 13% low and 23% (31 cases, and 1 with no value). Over amorphous materials of all sorts, they were 1% high and 2% for 50 bond lengths, and 1% high and 13% for 53 coordination numbers. No formation energy or thermal conductivity was compared.", "properties": {"density": {"bar": "met", "least_change_taken_as_resolved": "12%"}, "Young's modulus": {"bar": "missed, with an error in a change of 21% (23% among films), against a bar of 11% and 64% for predicting no change", "least_change_taken_as_resolved": "26%"}, "refractive index": {"bar": "missed, with an error in a change of 4.1% among films, against a bar of 3.5% and 19% for predicting no change", "least_change_taken_as_resolved": "7%"}, "dielectric constant κ": {"bar": "missed, with an error in a change of 37% (45% among films), against a bar of 15% and 90% for predicting no change", "least_change_taken_as_resolved": "57%"}, "Tauc gap": {"bar": "missed, with an error in a change of 23%, against a bar of 9% and 39% for predicting no change", "least_change_taken_as_resolved": "26%"}, "mean bond length": {"bar": "missed, with an error in a change of 2.7% among films, against a bar of 2% and 22% for predicting no change", "least_change_taken_as_resolved": "4%"}, "mean coordination number": {"bar": "missed, with an error in a change of 13% (15% among films), against a bar of 10% and 69% for predicting no change", "least_change_taken_as_resolved": "17%"}}}, "atoms_in_the_cell": {"Mg": 19, "O": 59, "Si": 20}, "density_g_per_cm3": 2.626, "youngs_modulus_gpa": 77.309, "mean_coordination": 4.436, "mean_bond_length_angstrom": 1.842, "formation_energy_ev_per_atom": -2.967, "bulk_modulus_gpa": 57.969, "shear_modulus_gpa": 30.252, "failures": [], "structure_from_the_learned_potential": {"cubic_cell_side_angstrom": 10.794, "positions_angstrom": {"Mg": [[1.686, 6.556, 5.338], [9.597, 9.599, 5.521], [2.376, 4.286, 10.262], [3.797, 3.91, 6.203], [5.315, 0.513, 6.663], [1.324, 1.012, 6.679], [7.647, 6.321, 0.474], [8.434, 7.216, 8.62], [4.408, 0.994, 3.49], [7.894, 8.637, 2.545], [4.326, 5.375, 1.402], [8.826, 1.893, 7.063], [3.7, 8.304, 3.399], [2.134, 3.869, 2.907], [0.738, 5.296, 8.057], [2.123, 9.153, 7.744], [10.102, 7.117, 3.421], [6.547, 7.966, 5.554], [10.318, 1.57, 4.207]], "O": [[9.467, 2.162, 8.813], [6.98, 1.254, 7.608], [5.915, 5.221, 2.938], [0.806, 3.142, 4.023], [6.139, 3.425, 9.211], [8.672, 0.603, 5.107], [7.63, 9.202, 4.463], [7.963, 4.605, 4.545], [3.302, 7.1, 1.95], [7.329, 6.447, 6.435], [2.501, 5.771, 9.013], [8.196, 6.671, 2.936], [7.424, 3.667, 6.919], [5.742, 5.578, 0.173], [2.254, 2.722, 6.199], [8.147, 4.435, 1.774], [0.665, 10.594, 8.068], [10.545, 2.29, 6.14], [2.204, 9.855, 9.842], [6.784, 10.52, 0.13], [2.11, 5.008, 1.258], [5.924, 0.61, 4.707], [5.567, 4.768, 5.474], [6.688, 8.071, 1.151], [4.484, 10.367, 8.716], [7.781, 2.052, 0.708], [5.768, 9.277, 6.774], [0.864, 7.389, 0.769], [3.269, 10.283, 3.665], [9.132, 7.442, 10.583], [9.876, 6.236, 7.751], [9.268, 2.229, 2.804], [1.121, 7.625, 7.168], [0.682, 1.289, 10.302], [5.444, 1.456, 1.721], [2.826, 10.436, 6.313], [2.242, 8.32, 4.716], [5.076, 7.227, 4.389], [10.067, 3.3, 0.419], [3.25, 2.251, 2.483], [3.294, 5.846, 6.496], [4.022, 3.581, 0.364], [0.773, 4.917, 6.081], [10.537, 9.613, 10.5], [7.573, 5.678, 9.358], [3.85, 7.943, 8.124], [3.523, 4.906, 3.913], [0.872, 3.684, 9.217], [4.491, 9.355, 0.31], [3.587, 1.072, 10.774], [4.896, 2.509, 7.008], [1.024, 6.281, 3.221], [10.215, 7.645, 5.24], [9.272, 8.705, 7.317], [0.68, 10.629, 4.901], [9.797, 8.612, 2.106], [7.432, 0.045, 2.611], [5.073, 5.618, 8.369], [6.251, 8.473, 9.318]], "Si": [[3.636, 6.269, 8.0], [6.313, 2.707, 7.769], [6.121, 5.046, 9.498], [3.682, 10.403, 10.17], [0.872, 3.395, 5.616], [0.695, 10.607, 9.676], [7.162, 4.948, 5.949], [7.379, 0.039, 4.295], [10.267, 8.26, 0.58], [8.907, 2.961, 1.48], [1.781, 6.52, 1.803], [4.047, 2.175, 1.082], [4.915, 5.622, 4.229], [6.09, 9.05, 0.072], [10.585, 2.62, 9.801], [6.916, 0.856, 1.267], [10.309, 7.518, 6.88], [5.156, 8.939, 8.189], [2.197, 9.922, 4.867], [7.576, 5.2, 3.092]]}}, "structure_relaxed_by_dft": {"cubic_cell_side_angstrom": 10.755, "positions_angstrom": {"Mg": [[1.682, 6.541, 5.312], [9.566, 9.581, 5.534], [2.372, 4.258, 10.21], [3.792, 3.886, 6.184], [5.253, 0.498, 6.648], [1.324, 1.019, 6.645], [7.61, 6.29, 0.481], [8.397, 7.191, 8.606], [4.386, 1.036, 3.494], [7.868, 8.611, 2.552], [4.305, 5.355, 1.399], [8.779, 1.856, 7.03], [3.711, 8.285, 3.368], [2.109, 3.862, 2.885], [0.745, 5.293, 8.026], [2.127, 9.12, 7.701], [10.072, 7.107, 3.419], [6.536, 7.934, 5.535], [10.283, 1.561, 4.183]], "O": [[9.413, 2.149, 8.78], [6.942, 1.211, 7.587], [5.911, 5.192, 2.931], [0.772, 3.145, 3.988], [6.118, 3.385, 9.211], [8.645, 0.619, 5.103], [7.598, 9.184, 4.459], [7.949, 4.557, 4.542], [3.293, 7.08, 1.931], [7.312, 6.416, 6.418], [2.507, 5.749, 8.982], [8.176, 6.654, 2.959], [7.386, 3.629, 6.912], [5.716, 5.57, 0.176], [2.252, 2.712, 6.13], [8.133, 4.435, 1.763], [0.654, 10.551, 8.01], [10.506, 2.282, 6.122], [2.187, 9.81, 9.788], [6.763, 10.474, 0.125], [2.087, 4.99, 1.236], [5.895, 0.639, 4.702], [5.547, 4.736, 5.456], [6.644, 8.032, 1.186], [4.478, 10.325, 8.69], [7.749, 2.057, 0.684], [5.757, 9.239, 6.743], [0.851, 7.371, 0.753], [3.277, 10.26, 3.631], [9.07, 7.431, 10.564], [9.831, 6.205, 7.738], [9.216, 2.212, 2.788], [1.118, 7.59, 7.153], [0.689, 1.291, 10.252], [5.423, 1.456, 1.717], [2.851, 10.417, 6.287], [2.26, 8.294, 4.7], [5.073, 7.205, 4.365], [10.047, 3.297, 0.412], [3.22, 2.253, 2.467], [3.29, 5.822, 6.456], [4.015, 3.576, 0.351], [0.763, 4.912, 6.052], [10.482, 9.59, 10.457], [7.565, 5.631, 9.332], [3.84, 7.909, 8.09], [3.515, 4.887, 3.87], [0.874, 3.666, 9.155], [4.464, 9.312, 0.323], [3.562, 1.068, 10.728], [4.852, 2.488, 7.021], [1.023, 6.265, 3.211], [10.182, 7.638, 5.23], [9.223, 8.674, 7.312], [0.695, 10.602, 4.881], [9.768, 8.607, 2.115], [7.407, 0.05, 2.605], [5.072, 5.576, 8.323], [6.231, 8.418, 9.298]], "Si": [[3.638, 6.24, 7.964], [6.282, 2.665, 7.77], [6.107, 5.009, 9.473], [3.659, 10.357, 10.135], [0.856, 3.391, 5.582], [0.677, 10.569, 9.621], [7.142, 4.911, 5.943], [7.347, 0.058, 4.289], [10.219, 8.246, 0.585], [8.876, 2.958, 1.461], [1.77, 6.503, 1.786], [4.03, 2.169, 1.071], [4.902, 5.602, 4.211], [6.064, 9.004, 0.089], [10.545, 2.613, 9.751], [6.894, 0.857, 1.257], [10.263, 7.488, 6.869], [5.153, 8.898, 8.16], [2.213, 9.898, 4.838], [7.568, 5.177, 3.098]]}}, "run_times": ["melt and quench on the learned potential PET-MAD-S 1.6 (with VASP's single points, to correct its pressure), 5 runs (98 atoms): 5,030 to 7,234 s each on 4 vCPUs (AMD EPYC).", "r²SCAN+rVV10 relaxation in VASP, 6 runs (98 to 100 atoms): 209 to 387 s each on 16 vCPUs (AMD EPYC, Intel Xeon).", "r²SCAN response to a field in VASP, 4 runs (98 to 100 atoms): 460 to 897 s each on 16 vCPUs (AMD EPYC).", "r²SCAN response to a field in VASP (again, by damped steps, as the Born charges had missed their sum rule) (98 atoms): 1,022 s on 16 vCPUs (AMD EPYC).", "r²SCAN+rVV10 force constants in VASP, 4 runs (98 to 100 atoms): 351 to 596 s each on 16 vCPUs (AMD EPYC).", "r²SCAN+rVV10 elastic constants in VASP, 6 runs (98 to 100 atoms): 483 to 2,092 s each on 16 vCPUs (AMD EPYC, Intel Xeon).", "HSE06 levels in VASP, 4 runs (98 to 100 atoms): 81 to 159 s each on 16 vCPUs (AMD EPYC, Intel Xeon).", "r²SCAN optical spectrum in VASP, 4 runs (98 to 100 atoms): 279 to 637 s each on 16 vCPUs (AMD EPYC, Intel Xeon).", "melt and quench on the learned potential PET-MAD-S 1.6 (100 atoms): 4,857 s on 4 vCPUs (AMD EPYC)."]}